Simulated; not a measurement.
{"formula": "Ag3AsO4", "space_group": "R3c", "property": "refractive index and optical absorption", "method": {"name": "r²SCAN by independent particles, moved to HSE06's gap, without excitons, local fields, phonons or spin–orbit coupling", "program": "dft", "known_error": "In our tests on 54 crystals with direct gaps over 1.2 eV, it missed the refractive index measured below the gap by 3% on average, while Abbe numbers were about a quarter too high, and absorption near the edge was often only half the measured."}, "notes": ["The onsets share the error of HSE06's gap. In our tests on 80 compounds of Cu or Ag, HSE06 missed the measured gap by 0.35 eV on average, and was usually too narrow.", "The remaining notes are on the crystal's structure and ground state.", "r²SCAN puts Cu's and Ag's filled d levels too high, so such a compound's gap is typically 0.8 to 1.5 eV too narrow, and can close."], "caution": "Some of these results are doubtful; see the notes after them.", "values": {"refractive_index_at_long_wavelengths": 2.1, "electronic_permittivity": 4.41, "refractive_index_at_589_nm": 2.24, "refractive_index_at_589_nm_by_polarisation": {"across c": 2.25, "along c": 2.21}, "birefringence_at_long_wavelengths": 0.009, "birefringence_at_589_nm": 0.041, "abbe_number": null, "onset_of_direct_absorption_at_1_per_μm_eV": 1.9, "onset_above_band_gap_eV": 0.48, "onset_of_direct_absorption_at_10_per_μm_eV": 3.61, "direct_absorption_at_589_nm_per_μm": 3.2, "efficiency_of_an_ideal_solar_cell_0.5_μm_thick_by_direct_absorption_percent": 21.0}, "structure": {"cell": {"a": 8.695, "c": 10.609}, "sites": [["Ag", "18b", 0.0305, 0.2667, 0], ["As", "6a", 0, 0, 0.237], ["O", "6a", 0, 0, 0.396], ["O", "18b", 0.2123, 0.0951, 0.1814]], "relaxed_in": "r²SCAN", "starting_structure": "a calculated one from the Alexandria database"}, "ground_state": {"method": "r²SCAN", "program": "dft", "energy_above_hull_meV_per_atom": 7, "magnetic_order": "none"}, "notes_on_the_results": {"notes": ["Every transition is moved up by 1.05 eV, which makes the least direct gap 1.56 eV, as in HSE06. The band gap in HSE06 is 1.42 eV, and without phonons nothing is absorbed between the two.", "The transition across r²SCAN's least direct gap, at Γ, is weak: its Kane energy 2|p|²/m is 0.07 eV, as a mean over polarisations (0.10 across c and 0.00 along c). That is summed over the 2 transitions within about 0.03 eV of the lowest. No transition at that point up to 3.0 eV higher has a mean Kane energy of 1 eV.", "Direct absorption that is under 1 per μm, but can still matter in a thick piece, begins at the least direct gap of 1.56 eV.", "The polarisations' onsets lie close together: their spread, from where one reaches 1 per μm to where all do, is 0.01 eV.", "Up to 9 eV, the mean ε₂, smoothed, has a peak of 4.1 at 7.4 eV.", "Light of 589 nm lies above the direct gap, so the index there is the real part of a complex one, which we haven't tested and which can change fast with the wavelength. The mean index doesn't rise from 656 nm to 486, where it is 2.26 and 2.19, so it has no Abbe number.", "Sunlight (AM1.5G) offers 32.0 mA/cm² above the band gap of 1.42 eV, of which a film 500 nm thick on a mirror, with no reflection at its front, absorbs 20.5 by direct transitions. With only the radiative loss of a perfect absorber with that gap, a film's efficiency would be 21.0%. That is as uncertain as the absorption near the edge.", "The shift exceeds the gap that it corrects, so the strength of the absorption near the edge is uncertain.", "The remaining notes are on the crystal's structure and ground state.", "The crystal lies 7 meV per atom above another structure of this formula, one built by analogy with a form of Ag₃VO₄, in space group C2/c."]}, "run_times": {"this_property": ["HSE06 single point with band energies (16 atoms, 54 k-points, bands at 2 k-points): 53 s on 16 vCPUs (AMD EPYC).", "r²SCAN single point with independent-particle optics, 2 runs (16 atoms, 128 k-points): 43 s (1 k-point for the optics, 22 empty bands) and 9.2 min (50 empty bands) on 4 vCPUs.", "Together these used 54 vCPU-minutes."]}}